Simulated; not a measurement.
{"formula": "AgScP2S6", "space_group": "P-31c", "property": "Seebeck coefficient against doping and temperature", "of": {"carriers": "holes"}, "method": {"name": "Boltzmann equation at a constant relaxation time, on HSE06's bands with spin–orbit coupling, as our own script fitted them to its levels and r²SCAN's", "program": "The DFT code and BoltzTraP2 26.3.1", "known_error": "In our only tests with gaps over 1 eV in r²SCAN, on three oxides and TiCoSb, whose gaps reach 2.2 eV, it fell short of all 14 measured coefficients, typically by a third. Our checks add no k-points between the lines that a note describes, so a value can occasionally be off by several times what they show, above all where many bands cross near an edge, as in a supercell."}, "notes": ["Each mass is that of one parabolic band with as many holes and the same conductivity or Seebeck coefficient.", "The values without an axis are for grains of all orientations side by side.", "While one sign of carrier conducts, the coefficient depends on how the relaxation time changes with energy, and not on its length. The second set of values has scattering in proportion to the density of states, which in doped crystals missed measurements by more, nearly always falling short, and sometimes had the wrong sign.", "Doping only moves the Fermi level in the static crystal's bands, which is crude at 10²¹ per cm³. Phonon drag and polarons are left out, and whether the crystal can be so doped or so heated isn't calculated.", "The remaining notes are on the crystal's structure and ground state.", "r²SCAN+rVV10 puts Cu's and Ag's filled d levels too high, so such a compound's gap is typically 0.6 to 1.1 eV too narrow, and can close."], "caution": "Some of these results are doubtful; see the notes after them.", "structure": {"cell": {"a": 6.163, "c": 12.914}, "sites": [["Ag", "2c", "1/3", "2/3", 0.25], ["Sc", "2a", 0, 0, 0.25], ["P", "4f", "1/3", "2/3", 0.6644], ["S", "12i", 0.0303, 0.3383, 0.6209]], "relaxed_in": "r²SCAN+rVV10", "starting_structure": "a measured one from the Crystallography Open Database"}, "values": {"net_doping_per_cm3": [1e+18, 1e+19, 1e+20, 1e+21], "seebeck_coefficient_microvolt_per_K": {"300 K": [742, 544, 346, 153], "600 K": [803, 604, 406, 208], "900 K": [831, 632, 434, 235]}, "seebeck_coefficient_with_scattering_by_density_of_states_microvolt_per_K": {"300 K": [715, 517, 321, 138], "600 K": [794, 596, 398, 205], "900 K": [832, 633, 435, 238]}, "seebeck_coefficient_by_axis_microvolt_per_K": {"a": {"300 K": [744, 545, 348, 156], "600 K": [808, 609, 411, 214], "900 K": [837, 639, 440, 242]}, "c": {"300 K": [738, 540, 342, 147], "600 K": [792, 594, 395, 196], "900 K": [815, 617, 418, 218]}}, "conductivity_over_relaxation_time_1e18_per_ohm_m_s": {"300 K": [0.0089, 0.089, 0.88, 8.1], "600 K": [0.0072, 0.071, 0.71, 6.8], "900 K": [0.0062, 0.062, 0.61, 5.9]}, "conductivity_over_relaxation_time_by_axis_1e18_per_ohm_m_s": {"a": {"300 K": [0.0089, 0.089, 0.88, 8.1], "600 K": [0.0073, 0.073, 0.73, 7.0], "900 K": [0.0065, 0.065, 0.65, 6.3]}, "c": {"300 K": [0.0089, 0.089, 0.88, 8.0], "600 K": [0.0068, 0.068, 0.67, 6.3], "900 K": [0.0055, 0.055, 0.54, 5.1]}}, "fermi_level_below_the_valence_band_top_eV": {"300 K": [-0.17, -0.11, -0.05, 0.03], "600 K": [-0.38, -0.26, -0.14, -0.01], "900 K": [-0.61, -0.43, -0.25, -0.06]}, "conductivity_mass_in_electron_masses": {"300 K": [3.2, 3.2, 3.2, 3.5], "600 K": [3.9, 3.9, 4.0, 4.2], "900 K": [4.6, 4.6, 4.6, 4.8]}, "seebeck_mass_in_electron_masses": {"300 K": [6.9, 6.8, 6.8, 6.3], "600 K": [5.5, 5.5, 5.5, 5.2], "900 K": [4.5, 4.5, 4.5, 4.3]}, "highest_power_factor_over_relaxation_time_1e10_W_per_m_K2_s": {"300 K": 19, "600 K": 29, "900 K": 32}, "doping_at_that_power_factor_per_cm3": {"300 K": 8e+20, "600 K": 1e+21, "900 K": 1e+21}, "seebeck_coefficient_at_that_power_factor_microvolt_per_K": {"300 K": 175, "600 K": 208, "900 K": 235}, "gap_of_these_bands_eV": 2.96}, "ground_state": {"method": "r²SCAN+rVV10", "program": "dft", "energy_above_hull_meV_per_atom": 0, "magnetic_order": "none"}, "notes_on_the_results": {"notes": ["The bands are r²SCAN's, corrected by a fit to HSE06's own levels at 34 k-points. Near the edges the fit misses a point that is left out of it by about 3 meV, on average.", "The bands have a gap of 2.96 eV, against a gap of 2.16 eV in r²SCAN with spin–orbit coupling.", "The sums count the calculated bands' states within 1.2 eV of the band edges, with BoltzTraP2's limit on the Fermi function's argument (fd._FD_XMAX) set to 60. For the second set, our script finds the mean squared velocity at each energy in bins of 0.005 meV, on up to eight randomly shifted k-meshes.", "BoltzTraP2 interpolated the bands from 174 k-points that symmetry leaves distinct, and misses further points near the edges by about 3 meV. The crystal's lattice planes lie up to 12.9 Å apart, so each k-point near a band edge was put on a line of 12 across the zone, at right angles to those planes. As a check, the sums were repeated with lines of half as many, and with a Fourier series that is smoother from one line to the next, each time with other random shifts. That changes the given tables of Seebeck coefficients and conductivities by 4% or less, with a coefficient's size taken as at least 86 μV/K and at most 500.", "The highest power factor is sought among the dopings of 10¹⁷ to 10²¹ per cm³ that give the coefficient the carriers' own sign, and leave the Fermi level within 0.5 eV of the gap. At 600 and 900 K it is still rising at one of those limits."]}, "run_times": {"this_property": ["r²SCAN single point, 2 runs (20 atoms): 9 s (32 k-points) and 14 s (108 k-points) on 4 vCPUs (AMD EPYC).", "r²SCAN single point with band energies, 3 runs (20 atoms, 32 k-points): from 7 s (bands at 31 k-points) to 9 s (bands at 26 k-points) on 16 vCPUs (AMD EPYC), summing to 24 s.", "r²SCAN+SOC single point with band energies, 6 runs (20 atoms, 32 k-points): from 16 s (bands at 4 k-points) to 1.9 min (bands at 50 k-points) on 16 vCPUs, summing to 4.8 min.", "Gaussian-process model of a hybrid's correction to the bands, 3 runs: 2 s each on 4 vCPUs (AMD EPYC), summing to 6 s.", "HSE06+SOC single point with band energies, 3 runs (20 atoms, 12 k-points, light settings): from 98 s (bands at 9 k-points) to 2.5 min (bands at 12 k-points) on 32 vCPUs (AMD EPYC), summing to 6.2 min.", "BoltzTraP2, band interpolation and Boltzmann transport, 3 runs (20 atoms, 16 bands): from 15 s to 19 s (both of those: 174 irreducible k-points) on 4 vCPUs (AMD EPYC), summing to 50 s.", "Together these used 4.8 vCPU-hours."]}}